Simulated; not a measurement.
{"formula": "V4WMo5", "space_group": "P4/mmm", "property": "optical response and colour of a metal", "method": {"name": "r²SCAN", "program": "dft", "known_error": "In our tests on 21 metals, its reflectance near 633 nm missed the measured one by 4 percentage points in the median, but by 19 to 28 in copper, TiN and AuAl₂, and in an earlier test by 38 in VN."}, "notes": ["The spectrum is that of independent particles, without local fields or spin–orbit coupling. The free electrons' damping isn't calculated, but taken as 0.1 eV. The transitions between bands are smeared by 0.1 eV, and their lifetimes, which would smooth peaks and dips, are left out.", "A reflectance is a flat surface's at normal incidence, and the colour is that of its mirror reflection in daylight. They and ε are means over polarisations. The film is free-standing and has that mean ε, and the sunlight is AM1.5G. The sphere is far smaller than the wavelength, and a value for a range is a mean over photon energy. The dip is the lowest clear local minimum from 390 to 750 nm, and its place is only rough.", "The lowest plasmon is taken as the first energy at which ε₁ rises through zero with an ε₂ under 2, or under 5 if that zero is sharp. The strongest peak of energy loss can lie far higher. Over 8 eV ε₁ often grazes zero, so the plasmon can be many eV wide, and another zero could have counted. Its energy hasn't been tested against measurement."], "structure": {"cell": {"a": 3.083, "c": 15.363}, "sites": [["V", "2g", 0, 0, 0.2032], ["V", "2g", 0, 0, 0.401], ["W", "1a", 0, 0, 0], ["Mo", "1d", 0.5, 0.5, 0.5], ["Mo", "2h", 0.5, 0.5, 0.1038], ["Mo", "2h", 0.5, 0.5, 0.302]], "relaxed_in": "r²SCAN", "starting_structure": "a calculated one from the Alexandria database"}, "values": {"unscreened_plasma_energy_of_free_electrons_eV": 7.27, "least_unscreened_plasma_energy_over_polarisations_eV": 6.78, "polarisation_of_plasmon_and_onset": "none, as they are those of the mean ε", "lowest_plasmon_eV": 11.11, "interband_onset_eV": null, "reflectance_percent": {"450 nm": 56, "550 nm": 59, "633 nm": 60, "650 nm": 60}, "permittivity_at_633_nm": {"ε1": -1.7, "ε2": 27}, "dip_in_reflectance": {"wavelength_nm": 410, "reflectance_percent": 55}, "interband_ε2": {"0.5 eV": 51, "0.75 eV": 34, "1 eV": 32, "1.25 eV": 35, "1.5 eV": 32, "2 eV": 27, "3 eV": 22, "5 eV": 16}, "plasmonic_quality_−ε1/ε2_at_633_nm": 0.06, "colour_CIELAB": {"L*": 81, "a*": -1, "b*": 2, "C*": 2}, "sunlight_absorbed_by_an_opaque_piece_percent": 34, "daylight_through_a_10_nm_film_percent": 15, "width_of_hyperbolic_range_eV": 0.0, "absorption_of_a_small_sphere_in_water_um2_per_um3": {"400 to 700 nm": 10, "700 to 1350 nm": 3.9}, "mean_interband_ε2_from_800_to_2500_nm": 35}, "ground_state": {"method": "r²SCAN", "program": "dft", "energy_above_hull_meV_per_atom": 12, "magnetic_order": "none"}, "notes_on_the_results": {"notes": ["The free electrons' plasma energy is 7.27 eV (7.5 across c and 6.8 along c). The mean ε₁ first rises through zero at 2.11 eV, but with an ε₂ of 27 that is too damped to count as a plasmon. The lowest zero that is sharp, or has little loss, is the plasmon at 11.11 eV.", "The mean ε₂ of the transitions between bands is already over 1 at 0.3 eV, the lowest energy that is looked at, so no onset is given. A clear window, in which it stays under 1 just above the plasmon, is looked for only where the plasmon lies under 5 eV.", "The absorption of a small sphere of it in water has no strong, clear peak between 0.5 and 5 eV, but rises to 25 μm² per μm³ by 5 eV. The sphere's plasmon needs ε₁ near −3.5 and a small ε₂.", "From 2.78 eV to 2.85 eV, ε₁ is negative for one polarisation and positive for another, and that is the widest of several such stretches. But to count as hyperbolic it has to be larger in size than ε₂ in both, and no such range is 0.05 eV wide. Within that stretch it comes nearest at 2.81 eV, where ε is −0.37 + 23i across c and 0.45 + 22i along c."]}, "run_times": {"this_property": ["r²SCAN single point with independent-particle optics (10 atoms, 392 k-points, 166 bands, k·p interpolation between the k-points): 3.5 min on 4 vCPUs (AMD EPYC)."]}}